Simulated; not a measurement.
{"formula": "UBi2", "space_group": "P4/nmm", "property": "electric field gradients and quadrupole couplings", "method": {"name": "r²SCAN+rVV10", "program": "dft", "known_error": "In our tests on 74 crystals, none a known magnet or with a U, 83 quadrupole couplings lay typically 10% from the measured ones, but small ones can be far off, and in four salts with nearly degenerate d orbitals Fe's Mössbauer splittings were mostly 1.6 to 3 times too large."}, "notes": ["The gradients are for atoms at rest. Vzz is the tensor's principal value of largest size. A coupling is the size of eQVzz/h, for the isotope's tabulated quadrupole moment Q (Stone, IAEA, INDC(NDS)-0833, 2021, and for Bi arXiv:2503.19488). A site's number counts its element's sites in the structure's order. The gradients are calculated with harder PAW data than usual, which can change the gradients at elements other than Bi by about a tenth.", "Spin–orbit coupling is left out, which can move the gradients at and beside U and Bi. In our tests it moved some heavy elements' by next to nothing, and Bi's in Bi₂Se₃ by over half.", "The gradients are those of the magnetic state, whose order, uneven filling of the orbitals or slight distortion can give a site a gradient or an asymmetry that the structure's symmetry forbids. Where it makes a site's atoms differ, the largest is given. An NQR line leaves out the hyperfine field of that order, which would split it.", "The remaining notes are on the crystal's structure and ground state.", "A partly filled 5f shell has several states in r²SCAN, and a calculation can end in one that is up to 0.1 eV per atom above the lowest, with another gap and another ranking of the magnetic orders. In our tests, r²SCAN's volumes for metals with moments on uranium ran from 4% too small to 7% too large.", "DFT can miss strong correlation in the 5f bands of uranium, so the real states at the Fermi level may be quite different.", "r²SCAN+rVV10 can give a metal moments that are too large, or that the real one lacks, and can choose the wrong order."], "caution": "The crystal's structure or ground state is in some doubt; see the notes after the results.", "structure": {"origin_choice": 2, "cell": {"a": 4.475, "c": 9.093}, "sites": [["U", "2c", 0.25, 0.25, 0.2848], ["Bi", "2a", 0.75, 0.25, 0], ["Bi", "2c", 0.25, 0.25, 0.6431]], "relaxed_in": "r²SCAN+rVV10", "starting_structure": "a measured one from the Crystallography Open Database"}, "values": {"sites": {"U": {"Vzz_1e21_V_per_m2": null}, "Bi1": {"Vzz_1e21_V_per_m2": -62.5, "asymmetry": 0.07, "Vzz_axis": "along c", "isotope": "209Bi", "quadrupole_coupling_size_MHz": 637, "highest_NQR_line_MHz": 106}, "Bi2": {"Vzz_1e21_V_per_m2": 32.3, "asymmetry": 0.62, "Vzz_axis": "along c (towards a neighbouring U)", "isotope": "209Bi", "quadrupole_coupling_size_MHz": 330, "highest_NQR_line_MHz": 53.2}}}, "ground_state": {"method": "r²SCAN+rVV10", "program": "dft", "energy_above_hull_meV_per_atom": 0, "magnetic_order": "antiferromagnetic"}, "notes_on_the_results": {"notes": ["In 10²¹ V/m², Vzz comes out as +7.64 (asymmetry 0.73) at U. That isn't given as a value, since the f shell may be partly filled, and this calculation can't be relied on for which of its orbitals are filled.", "By Löwdin's projections, Bi1's p orbital along the axis of Vzz holds 1.23 electrons, and the two across it 0.98 each on average; Bi2's p orbital along the axis of Vzz holds 1.08 electrons, and the two across it 1.18 each on average. These counts move charge from anions to cations, so they compare only between sites with like neighbours, and to about 0.03 electron. In our tests such counts followed large changes of a gradient, but not always those of about 10%.", "The remaining notes are on the crystal's structure and ground state.", "The ground state's moments on uranium are the spins alone, without the orbital moments that spin–orbit coupling brings. The real moments on uranium, and their order, may be quite different, and in many such metals they vanish.", "In its magnetic order, a distortion strains the crystal by up to 1.7% and shifts atoms by up to 0.02 Å, which is averaged out in the structure that is given."]}, "run_times": {"this_property": ["r²SCAN+rVV10 single point with electric field gradients (12 atoms, 500 k-points, spin-polarised, 800 eV cutoff): 11 min on 32 vCPUs (AMD EPYC).", "r²SCAN+rVV10 single point with electric field gradients (12 atoms, 252 k-points, spin-polarised, 800 eV cutoff): 12 min on 16 vCPUs (AMD EPYC).", "r²SCAN+rVV10 single point (12 atoms, 252 k-points, spin-polarised): 3.4 min on 16 vCPUs (AMD EPYC).", "Together these used 10 vCPU-hours."]}}